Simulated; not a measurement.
{"material": "amorphous Si₇₂Ca₁₇B₁₁ oxynitride with 59% N", "nominal_atomic_percent": {"B": 4.64, "Ca": 7.17, "N": 34.11, "O": 23.71, "Si": 30.37}, "how_its_cells_were_made": "The learned potential PET-MAD-S 1.6 cooled 6 melts of about 100 atoms (starting temperature 3900 to 4300 K) at 110 to 120 K/ps, with its pressure corrected to DFT's, to 45% of their starting temperature, and then to 300 K in a few ps. VASP, in r²SCAN+rVV10 without spin, then relaxed each glass's atoms and volume at 0 K. Springs kept the hot anions from pairing. So fast a quench leaves more disorder than a real glass has, and the composition may really crystallise or unmix.", "caution": "Some of these results are doubtful; see the notes after them.", "cell": "Number 1 of 6. One cell's values scatter about the glass's.", "atoms_in_the_cell": {"B": 5, "Ca": 7, "N": 35, "O": 24, "Si": 31}, "structure": {"method": "A learned potential's quench, last relaxed in r²SCAN+rVV10 by our DFT code.", "cubic_cell_side_angstrom": 11.034, "positions_angstrom": {"B": [[0.75, 5.66, 4.54], [5.28, 7.8, 8.85], [6.04, 9.66, 7.3], [7.51, 6.78, 6.28], [4.07, 1.58, 8.84]], "Ca": [[7.21, 4.93, 1.26], [1.48, 2.73, 4.98], [6.32, 1.62, 6.9], [9.53, 7.68, 4.29], [3.18, 10.78, 0.38], [0.65, 8.43, 7.05], [4.0, 7.07, 0.65]], "N": [[3.66, 7.1, 5.46], [0.39, 3.52, 0.33], [1.15, 5.97, 5.74], [7.11, 2.07, 8.98], [3.7, 2.41, 7.87], [9.39, 10.92, 1.73], [6.38, 6.09, 5.92], [6.66, 7.28, 1.42], [8.29, 9.33, 10.85], [3.22, 4.37, 4.7], [3.31, 5.24, 7.36], [9.55, 0.58, 4.15], [2.62, 4.64, 9.65], [1.15, 3.45, 7.5], [5.92, 9.61, 1.56], [4.55, 1.04, 1.95], [9.69, 5.48, 1.47], [10.04, 2.64, 8.46], [9.39, 0.93, 10.2], [1.79, 7.34, 8.93], [9.23, 3.18, 2.26], [6.95, 0.76, 0.44], [1.36, 6.13, 0.52], [0.5, 1.78, 2.64], [5.51, 8.16, 4.16], [8.57, 3.72, 10.61], [5.46, 8.23, 7.46], [8.42, 7.68, 6.32], [0.79, 0.58, 0.47], [9.73, 10.0, 6.53], [0.25, 5.36, 3.32], [0.35, 1.16, 6.23], [8.37, 5.58, 3.92], [10.04, 3.35, 4.6], [4.64, 0.83, 9.78]], "O": [[2.38, 8.63, 0.22], [0.6, 8.58, 4.79], [4.01, 3.88, 2.07], [5.85, 4.61, 3.64], [7.99, 9.13, 3.36], [5.84, 8.45, 9.97], [8.71, 1.7, 6.34], [1.03, 0.98, 8.94], [0.21, 7.78, 2.38], [7.4, 3.64, 5.6], [10.84, 9.88, 9.66], [10.98, 5.16, 9.3], [7.32, 9.78, 7.84], [9.54, 4.56, 6.9], [5.43, 2.96, 0.17], [2.72, 2.3, 0.65], [4.45, 6.76, 9.29], [9.36, 8.19, 8.56], [7.02, 0.48, 3.13], [10.7, 7.78, 10.81], [0.99, 10.19, 2.7], [2.78, 8.47, 3.14], [3.97, 6.27, 2.84], [5.44, 10.62, 6.65]], "Si": [[1.31, 7.63, 10.54], [6.75, 8.63, 0.3], [6.51, 8.45, 2.75], [7.02, 4.98, 4.71], [1.12, 4.8, 10.45], [4.21, 4.7, 3.43], [4.25, 2.51, 1.23], [0.14, 6.25, 1.76], [1.17, 8.73, 3.32], [9.74, 3.89, 0.72], [2.75, 3.78, 8.11], [9.88, 0.49, 5.89], [8.46, 10.75, 3.17], [6.1, 1.68, 10.26], [8.99, 3.29, 5.94], [1.15, 2.2, 1.04], [2.84, 5.61, 5.8], [0.04, 0.2, 1.97], [8.68, 2.42, 9.53], [2.97, 6.15, 8.76], [6.02, 0.3, 1.82], [9.69, 8.77, 10.03], [8.66, 9.04, 7.31], [10.99, 0.41, 10.02], [0.4, 1.88, 7.72], [3.92, 7.58, 3.85], [5.27, 7.47, 5.89], [8.46, 0.01, 0.23], [10.65, 4.16, 8.06], [9.61, 4.64, 3.23], [9.98, 2.14, 3.39]]}}, "density": {"method": "The volume that VASP's r²SCAN+rVV10 gave after the learned potential's quench.", "known_error": "It was 4% from the measured density (root mean square) in 45 oxide glasses and dense films.", "g_per_cm3": 2.57}, "thermal_conductivity": {"method": "Calculated by the harmonic theory of Allen and Feldman, in r²SCAN+rVV10 without spin, by our plane-wave PAW DFT code. That relaxed the cell's atoms again at its volume, to 0.003 eV/Å, and found its force constants by perturbation theory, at 500 eV and Γ. They were interpolated to 4×4×4 wavevectors, with the long-ranged forces of the Born charges. A mode's diffusivity sums its couplings to the others by the heat flux, and we gave that sum's delta function a Gaussian's standard deviation of 1.6 meV, which is four spacings of the lower half of the modes. The modes have Bose–Einstein statistics, and the structure is frozen at every temperature. Anharmonicity, the long free paths of sound waves, any electrons' heat and a film's interfaces are left out.", "known_error": "It usually reads low, and it failed its check on films. For about 55 bulk oxide glasses at room temperature, it gave a median 0.8 of the measured value, and 0.65 to 1.1 for eight in ten. About a quarter of those were measured as diffusivities, which we multiplied by our own heat capacities. For 19 oxide and nitride films the median was 0.8 too, but that range was 0.5 to 1.6, and it predicted the changes between one laboratory's films no better than assuming none. In–Zn and In–Ga–Zn oxides read 0.45 to 0.75, and no oxide of Hf or Zr could be checked. Other temperatures are nearly unchecked, and the cold values can be much lower still, as Si₃N₄'s was at 100 K.", "at_300_k_w_per_m_k": 0.909, "along_x_y_and_z_at_300_k_w_per_m_k": [0.921, 0.84, 0.965], "by_temperature_w_per_m_k": {"100 K": 0.398, "150 K": 0.588, "200 K": 0.727, "250 K": 0.83, "300 K": 0.909, "400 K": 1.02, "500 K": 1.08, "600 K": 1.12}}, "dielectric_response": {"method": "Perturbation theory in r²SCAN+rVV10 by our DFT code, on a shifted 2×2×2 mesh, with the ions' part from the harmonic modes at Γ. One soft mode can dominate that part in a cell.", "known_error": "These weren't themselves checked against measurements. In 356 oxide cells both constants were a median 2% above those of a method in VASP, whose static constant erred by about 25% against measured oxides. That one was 1.6 to 1.8 times too high for five of nine films with much La or Zr, and only 0.4 to 0.6 of the four highest measured constants, those of Nb₂O₅, SrTa₂O₆, LaLuO₃ and a bismuth borate.", "electronic_dielectric_constant": 3.13, "static_dielectric_constant": 9.28, "mean_born_charges_e": {"B": 1.78, "Ca": 2.42, "N": -2.19, "O": -1.87, "Si": 3.08}}, "notes_on_the_results": {"caution": ["In this cell, as last relaxed in r²SCAN+rVV10 by our DFT code, boron has only two neighbours within 2 Å at 3 of 5 sites. The learned potential's fast quench often leaves such atoms, which a real glass needn't have. In r²SCAN+rVV10, cells with them typically have a harmonic mode at 1,800 to 2,100 cm⁻¹, which cells without them lack."]}, "run_times": ["r²SCAN+rVV10 relaxation, perturbation theory with a field and Allen–Feldman sums in our DFT code (102 atoms): 417 s on 16 vCPUs (AMD EPYC)."]}